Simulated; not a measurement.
{"formula": "Sr3Ga11", "space_group": "Immm", "property": "orbital make-up of the electronic states", "method": {"name": "r²SCAN, with Löwdin's projections of the states", "program": "our DFT code", "known_error": "In our tests on 61 crystals, our DFT code and VASP agreed within 0.05 eV on a centre and 1 point on a share nine times in ten, but another choice of orbitals often changes a share by 10 to 60% of itself, and typically moves a centre by 0.1 eV, or by 0.3 for an early metal's d and 0.7 for a metal's p."}, "notes": ["Our DFT code projects the states on free atoms' orbitals, made orthogonal by Löwdin's method, and our own script averages over energy, so counts and shares are approximate.", "A shell's centre is the mean energy of the middle 80% of its filled states, over all its element's atoms, and its marks are the means around their 10% and 90% points. Its count includes its share of the bonds, so a formally empty shell has one too.", "Energies are from the Fermi level, and states are counted down to −17 eV. A shell may have gaps between its marks, so its centre is a mean and needn't be a level. Weight in a distant band can pull a mark far out, and the centre too.", "Densities of states are of both spins, and are converged to about 5%, except beside narrow peaks and in dips. Those at the Fermi level are averaged over about 0.1 eV, so beside a steep edge they take in its tail.", "The rest of the states lies in shells that aren't named, such as most elements' outer s, or in no orbital, as between the atoms. Most metals' empty p shells aren't projected on, so their neighbours' counts and shares take in part of that weight.", "The empty d shell of Sr is projected on for the shares, and not for the counts.", "The d shell of Sr is wide enough to take in part of the neighbours' states, so its weight at the Fermi level can be too high."], "values": {"filled_shells": {"Ga 4s": {"electrons_per_atom": 1.2, "centre_eV": -6.1, "lower_mark_eV": -9.5, "upper_mark_eV": -1.8}, "Ga 4p": {"electrons_per_atom": 2.2, "centre_eV": -3.19, "lower_mark_eV": -7.9, "upper_mark_eV": -0.7}}, "states_at_the_fermi_level_per_eV_per_atom": 0.33, "mean_states_per_eV_per_atom_in_ranges_from_the_fermi_level": {"−1.5 to 0 eV": 0.38, "−0.3 to 0 eV": 0.35, "0 to 0.3 eV": 0.32, "0 to 1.5 eV": 0.32}, "shares_at_the_fermi_level_percent": {"Ga 4p": 59, "Sr 4d": 20, "Ga 4s": 17, "the rest": 3}, "states_at_the_fermi_level_per_eV_per_atom_of_its_element": {"Sr 4d": 0.32, "Ga 4s": 0.074, "Ga 4p": 0.25}}, "structure": {"cell": {"a": 4.434, "b": 10.109, "c": 13.26}, "sites": [["Sr", "2a", 0, 0, 0], ["Sr", "4i", 0, 0, 0.3177], ["Ga", "2d", 0.5, 0, 0.5], ["Ga", "4h", 0, 0.2147, 0.5], ["Ga", "8l", 0, 0.2701, 0.1509], ["Ga", "8l", 0, 0.3704, 0.3385]], "relaxed_in": "r²SCAN", "starting_structure": "a calculated one from the Alexandria database"}, "ground_state": {"method": "r²SCAN", "program": "our DFT code", "energy_above_hull_meV_per_atom": 94, "magnetic_order": "none"}, "notes_on_the_results": {"notes": ["Within 1.5 eV of the Fermi level the density of states, per eV and atom and averaged over about 0.1 eV, is highest (0.51) at the lower end of that range. Within 1.5 eV of the Fermi level it is lowest (0.25) at +0.60 eV."]}, "run_times": {"this_property": ["Our DFT code, r²SCAN single point with density of states, 2 runs (14 atoms, 9×9×9 k-mesh, 16×16×16 k-mesh for the density of states): 2.1 min each on 16 vCPUs (AMD EPYC).", "Of these, the runs added for the analysis of the shells (methods run: r²SCAN) used 34 vCPU-minutes.", "Of these, the runs added for the analysis of the Fermi level (methods run: r²SCAN) used 34 vCPU-minutes.", "A calculation may also rest on runs that weren't added for it."]}}